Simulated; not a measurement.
{"formula": "FeRuSi2", "space_group": "P4/mmm", "property": "band gap", "method": {"name": "HSE06, without phonons or spin–orbit coupling", "program": "dft", "known_error": "In our tests HSE06 closed several narrow gaps, of up to 0.3 eV, and an optical one of 0.75 eV. A zero can also be false where the real crystal has a lower symmetry."}, "notes": ["An atomic sphere holds only a third to three quarters of a 4d or 5d ion's spin.", "The remaining notes are on the crystal's structure and ground state.", "r²SCAN puts the magnetic metals Cr, Fe and Co too low in energy beside many of their compounds, so one that has been made can seem unstable, most of all where that element is among its competing phases.", "r²SCAN can give a metal moments that are too large, or that the real one lacks, and can choose the wrong order."], "caution": "The crystal's structure or ground state is in some doubt; see the notes after the results.", "values": {"band_gap_eV": 0.0, "sizes_of_the_largest_moments_within_atomic_spheres_μB": {"Fe": 1.09, "Ru": 0.13}}, "structure": {"cell": {"a": 2.839, "c": 5.633}, "sites": [["Fe", "1a", 0, 0, 0], ["Ru", "1b", 0, 0, 0.5], ["Si", "2h", 0.5, 0.5, 0.2353]], "relaxed_in": "r²SCAN", "starting_structure": "a calculated one from the Alexandria database"}, "ground_state": {"method": "r²SCAN", "program": "dft", "energy_above_hull_meV_per_atom": 60, "band_gap_eV": 0.0, "magnetic_order": "antiferromagnetic"}, "notes_on_the_results": {"notes": ["The remaining notes are on the crystal's structure and ground state.", "In its magnetic order, a distortion strains the crystal by up to 0.5%, which is averaged out in the structure that is given."]}, "run_times": {"this_property": ["HSE06 single point with band energies (8 atoms, 250 k-points, bands at 9 k-points, spin-polarised): 27 s on 16 vCPUs (AMD EPYC).", "HSE06 single point (8 atoms, 250 k-points, spin-polarised): 18 s on 16 vCPUs (AMD EPYC).", "Together these used 12 vCPU-minutes."]}}